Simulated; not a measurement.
{"formula": "TaMn2Ni9", "space_group": "P4/mmm", "property": "optical response and colour of a metal", "method": {"name": "r²SCAN", "program": "dft", "known_error": "In our tests on 21 metals, its reflectance near 633 nm missed the measured one by 4 percentage points in the median, but by 19 to 28 in copper, TiN and AuAl₂, and in an earlier test by 38 in VN."}, "notes": ["The spectrum is that of independent particles, without local fields or spin–orbit coupling. The free electrons' damping isn't calculated, but taken as 0.1 eV. The transitions between bands are smeared by 0.1 eV, and their lifetimes, which would smooth peaks and dips, are left out.", "A reflectance is a flat surface's at normal incidence, and the colour is that of its mirror reflection in daylight. They and ε are means over polarisations. The film is free-standing and has that mean ε, and the sunlight is AM1.5G. The sphere is far smaller than the wavelength, and a value for a range is a mean over photon energy. The dip is the lowest clear local minimum from 390 to 750 nm, and its place is only rough.", "These are the figures of the magnetic order that is given, and can change much with that order. The plasma energy and colour can be far off if the moments are false.", "The lowest plasmon is taken as the first energy at which ε₁ rises through zero with an ε₂ under 2, or under 5 if that zero is sharp.", "The remaining notes are on the crystal's structure and ground state.", "r²SCAN can give a metal moments that are too large, or that the real one lacks, and can choose the wrong order."], "caution": "The crystal's structure or ground state is in some doubt; see the notes after the results.", "structure": {"cell": {"a": 3.587, "c": 10.727}, "sites": [["Ta", "1a", 0, 0, 0], ["Mn", "2g", 0, 0, 0.3386], ["Ni", "1c", 0.5, 0.5, 0], ["Ni", "2e", 0, 0.5, 0.5], ["Ni", "2h", 0.5, 0.5, 0.3337], ["Ni", "4i", 0, 0.5, 0.1696]], "relaxed_in": "r²SCAN", "starting_structure": "a calculated one from the Alexandria database"}, "values": {"unscreened_plasma_energy_of_free_electrons_eV": 3.47, "least_unscreened_plasma_energy_over_polarisations_eV": 2.57, "polarisation_of_plasmon_and_onset": "across c", "lowest_plasmon_eV": null, "interband_onset_eV": null, "reflectance_percent": {"450 nm": 61, "550 nm": 59, "633 nm": 60, "650 nm": 59}, "permittivity_at_633_nm": {"ε1": 3.5, "ε2": 33}, "dip_in_reflectance": {"wavelength_nm": 720, "reflectance_percent": 58}, "interband_ε2": {"0.5 eV": 53, "0.75 eV": 59, "1 eV": 55, "1.25 eV": 40, "1.5 eV": 31, "2 eV": 32, "3 eV": 21, "5 eV": 7.3}, "colour_CIELAB": {"L*": 82, "a*": 0, "b*": -1, "C*": 1}, "sunlight_absorbed_by_an_opaque_piece_percent": 38, "daylight_through_a_10_nm_film_percent": 13, "width_of_hyperbolic_range_eV": 0.0, "absorption_of_a_small_sphere_in_water_um2_per_um3": {"400 to 700 nm": 9.9, "700 to 1350 nm": 3.9}, "mean_interband_ε2_from_800_to_2500_nm": 48}, "ground_state": {"method": "r²SCAN", "program": "dft", "energy_above_hull_meV_per_atom": 11, "magnetic_order": "ferromagnetic", "kind_of_order_is_decided_in_this_method": false}, "notes_on_the_results": {"notes": ["The free electrons' plasma energy is 3.47 eV (3.8 across c and 2.6 along c). The plasmon is given for light polarised across c, where the crystal conducts best. That polarisation's ε₁ first rises through zero at 0.53 eV, but with an ε₂ of 51 that is too damped to count as a plasmon. That polarisation has no plasmon up to 24 eV.", "Up to 8 eV, the mean ε₂ of the transitions between bands has a local peak of 70 at 0.9 eV. For light polarised across c, the ε₂ of the transitions between bands is already over 1 at 0.3 eV, the lowest energy that is looked at, so no onset is given.", "The absorption of a small sphere of it in water has no strong, clear peak between 0.5 and 5 eV, but rises to 73 μm² per μm³ by 5 eV. The sphere's plasmon needs ε₁ near −3.5 and a small ε₂.", "From 0.93 eV to 1.22 eV, ε₁ is negative for one polarisation and positive for another, and that is the widest of several such stretches. But to count as hyperbolic it has to be larger in size than ε₂ in both, and no such range is 0.05 eV wide. Within that stretch it comes nearest at 0.95 eV, where ε is 3.6 + 55i across c and −5.8 + 79i along c.", "The remaining notes are on the crystal's structure and ground state.", "The magnetic order is undecided, since the lowest states are too close to rank with confidence."]}, "run_times": {"this_property": ["r²SCAN single point with independent-particle optics (12 atoms, 784 k-points, 196-point k-mesh for the optics, 215 bands, k·p interpolation between the k-points, spin-polarised): 94 s on 16 vCPUs (AMD EPYC)."]}}